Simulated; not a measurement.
{"formula": "ZnInGaO4", "space_group": "R3m", "property": "point defect", "of": {"defect": "P on In's site"}, "method": {"name": "r²SCAN supercell at one k-point, searched from several starting structures in PBEsol, corrected for its size, and set against HSE06's band edges, with the energies of the states that are stable or nearly so from a larger supercell of 175 atoms", "program": "VASP 6.6.1, with our DFT code for the band edges and the permittivity, and pydefect 0.10.1 for the correction", "known_error": "This sort of defect wasn't checked systematically, but donors' levels deeper than 0.1 eV were 0.4 eV from measured ones on average, and anion vacancies' 0.6 eV; formation energies were 0.5 eV off for Schottky and Frenkel pairs, nearly all in halides, and a like calculation of neutral oxygen vacancies was 0.8 eV off; those tests had no larger supercell."}, "notes": ["Charges from +2 to 0 were calculated, in a supercell of 63 atoms whose images lie 9.9 Å apart. There, at one mean-value k-point, away from Γ, VASP relaxed twelve defect structures with PBEsol, and then, with r²SCAN, the best at each charge that the defect held. A relaxation stops, often at its first step in the second functional, once it is predicted to gain under 4 meV more in the first or 8 meV in the second, and that gain is counted. One that runs out of steps may have up to 50 meV left. The size correction (after Kumagai and Oba) uses a static permittivity of 9.4 to 13.0 by axis.", "The remaining notes are on the crystal's structure and ground state.", "The gap of an oxide of Zn, Cd, In or tetravalent Sn in r²SCAN is often half the real one."], "caution": "Some of these results are doubtful; see the notes after them.", "structure": {"cell": {"a": 3.311, "c": 25.764}, "sites": [["Zn", "3a", 0, 0, 0], ["In", "3a", 0, 0, 0.2157], ["Ga", "3a", 0, 0, 0.4316], ["O", "3a", 0, 0, 0.0977], ["O", "3a", 0, 0, 0.3553], ["O", "3a", 0, 0, 0.5074], ["O", "3a", 0, 0, 0.9235]], "relaxed_in": "r²SCAN", "starting_structure": "a calculated one from the Materials Project"}, "values": {"host_band_gap_eV": 3.01, "stable_charges": [2, 1, 0], "further_charges_may_be_stable": true, "transition_levels": [{"charges": "+2/+1", "above_valence_band_eV": 2.9, "below_conduction_band_eV": 0.11, "kind": "shallow donor"}, {"charges": "+1/0", "above_valence_band_eV": 2.98, "below_conduction_band_eV": 0.03, "kind": "shallow donor"}], "formation_energy_with_fermi_level_at_valence_band_top_eV": {"+2": -1.93, "+1": 0.97, "0": 3.95}, "formation_energy_with_fermi_level_in_mid_gap_eV": 1.08, "growth_for_these_energies": {"favours_the_defect": "most", "chemical_potentials_from_elements_at_0_K_eV": {"P": -1.39, "In": -0.03}, "in_equilibrium_with": ["the phases into which the crystal would decompose, in its place", "solid In₂O₃ from the Materials Project", "solid InO from Alexandria", "solid In₂O(PO₄) from the Materials Project"]}}, "ground_state": {"method": "r²SCAN", "program": "our DFT code", "energy_above_hull_meV_per_atom": 22, "magnetic_order": "none"}, "notes_on_the_results": {"notes": ["Aligned by the mean electrostatic potential, HSE06's valence-band top lies 0.96 eV below r²SCAN's, and its conduction-band bottom 0.29 eV above r²SCAN's, whose gap is 1.76 eV with the supercell's settings. Unless it is said below, a deep level stays put while those edges move, so its depth changes by that edge's shift.", "With r²SCAN, VASP also relaxed the states that are stable or nearly so in a larger supercell, of 175 atoms whose images lie 12.8 Å apart, and corrected them likewise. That changed their energies by −0.16 eV at +2. The results include those changes, while the structures and any other state's energy are the first cell's. Counting from the valence-band top, the first cell alone gave (+2/+1) shallow, about 0.11 eV from the conduction-band bottom by a hydrogen-like model; (+1/0) shallow, about 0.029 eV from the conduction-band bottom by a hydrogen-like model. A still larger cell might move the formation energy by up to as much again, either way.", "The level (+2/+1) is shallow: no deeper state of its electron was found by a search that began in PBEsol, and a hydrogen-like model with a calculated band mass of 0.23 free-electron masses binds it by roughly 0.11 eV. The level (+1/0) is shallow: no deeper state of its electron was found by a search that began in PBEsol, and a hydrogen-like model with a calculated band mass of 0.23 free-electron masses binds it by roughly 0.029 eV.", "At a charge of +2, it has 6 O at 1.78 to 1.81 Å, where In had 6 O at 2.19 Å.", "These energies put the crystal 22 meV per atom above its competing phases of other formulas, which is within the functional's error, so it is taken as level with them, which narrows the chemical potentials' range or fixes them.", "No run was made at a negative charge, since the search stops where PBEsol shows no level of the defect's own for more electrons, so such a state isn't ruled out.", "O₂ is taken as no richer than at 1000 K and 1 bar, and all else is at 0 K. With the Fermi level less than 0.96 eV above the valence-band top its energy is below zero, so it would form until it had pushed the Fermi level back.", "Only the nearest neighbours are listed, so longer bonds may be left out. HSE06 often makes so wide a gap too narrow, by a few tenths of an eV or, in the widest, by over 2 eV, so levels may lie further from one edge or both than is given, and one just inside the true gap may be missed. The edges' error also passes into the formation energies of charged states, and of those with a shallow or localised carrier.", "The functionals r²SCAN, HSE06 and DD-RSH-CAM agree that this defect can turn positive (a donor level), and that it is stable at a charge of +2, +1 and 0. A level counts here however deep it is, and needn't dope the crystal. Further charges may be stable in each. Of the levels that can be compared, (+2/+1) differs most: r²SCAN, HSE06 and DD-RSH-CAM make it shallow by the same hydrogen-like model, and differ by 2% of the gap. These results aren't independent: each hybrid starts from r²SCAN's structures and spins and tries no other charge, and r²SCAN takes HSE06's band edges.", "Across a series of dopants on In's site in this crystal, r²SCAN, HSE06 and DD-RSH-CAM only partly agree on the trend of the levels that all three give as values. Among 10 dopants, 23 pairs of those levels have the same charges and lie at least 5% of the gap apart in some functional, and all three put 18 of these pairs in the same order. That leaves out any level that one of them doesn't settle, on which they may agree less. On whether a dopant can turn positive, negative, both or neither anywhere in the gap, they agree for 10 of the 11 whose stable charges all three give."]}, "run_times": {"this_property": ["Our DFT code, r²SCAN single point (7 atoms, 121 k-points): 4 s on 4 vCPUs (AMD EPYC).", "Our DFT code, HSE06 single point with band energies (7 atoms, 121 k-points, bands at 3 k-points): 31 s on 16 vCPUs (AMD EPYC).", "Our DFT code, r²SCAN single point with band energies (7 atoms, 432 k-points, bands at 4 k-points): 5 s on 4 vCPUs (AMD EPYC).", "Our DFT code, r²SCAN DFPT Γ-point phonons, permittivity and Born charges with their ground state (7 atoms, 256 k-points, further k-points of its own for the field's response): 15 s on 16 vCPUs (AMD EPYC).", "pydefect, finite-size charge corrections, 8 runs: 2 s each on 4 vCPUs, summing to 16 s.", "Its runs, timed or not, include those on the perfect crystal, and any on an element, but not those behind its hull of competing phases."]}}